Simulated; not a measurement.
{"formula": "YZn12", "space_group": "I4/mmm", "property": "surface energy and work function", "of": {"face": "(1 1 0)", "terminations": ["2 Zn, with 2 Zn at 0.90 Å and 2 Zn at 1.74 Å beneath it as cut", "2 Zn, with 2 Zn at 0.85 Å and YZn2 at 2.20 Å beneath it as cut"]}, "method": {"name": "r²SCAN on a slab", "program": "dft", "known_error": "In our r²SCAN tests, work functions were 0.2 eV too low on average and up to 0.7 (37 faces of 16 crystals), and five elements' mean surface energies within 21% of measurement; compounds' are untested."}, "notes": ["The surface stress is rough: in our test on one face of a metal, it went from 0.8 to 1.9 N/m with the mesh and the thickness.", "The cut breaks 56.8 Zn–Zn (2.54 to 3.13 Å) and 6.3 Y–Zn (3.35 Å) bonds per nm², for the two new faces together.", "The slab's two sides differ, so its energy and stress are their means, and any pair of numbers is in the order of the terminations.", "The slab is bare and stoichiometric. A learned potential (PET-OMat) chose its cut and starting positions, from which r²SCAN relaxed it, with its middle held. A reconstruction may have been missed, and no other thickness was tried."], "values": {"mean_surface_energy_J_per_m2": 1.34, "work_function_eV": [4.62, 4.39], "mean_tensile_surface_stress_averaged_over_directions_N_per_m": 1.9, "outer_atoms_move_out_from_slab_middle_A": [{"Zn": 0.03}, {"Zn": -0.12}]}, "structure": {"cell": {"a": 8.755, "c": 5.123}, "sites": [["Y", "2a", 0, 0, 0], ["Zn", "8f", 0.25, 0.25, 0.25], ["Zn", "8i", 0.3548, 0, 0], ["Zn", "8j", 0.2817, 0.5, 0]], "relaxed_in": "r²SCAN", "starting_structure": "a measured one from the Crystallography Open Database", "slab": {"atoms": 26, "thickness_A": 12.4, "surface_cell": {"a": 5.12, "b": 6.7, "gamma": 67.5}}}, "ground_state": {"method": "r²SCAN", "program": "dft", "energy_above_hull_meV_per_atom": 0, "magnetic_order": "none"}, "notes_on_the_results": {"notes": ["Another cut of this face gives 1.34 J/m², as the mean of its two sides.", "Another cut of this face gives 1.29 J/m², as the mean of its two sides.", "Another cut of this face gives 1.32 J/m²."]}, "run_times": {"this_property": ["The learned potential PET-OMat, first guess at the structure, which DFT may not use (13 atoms): 8 s on 4 vCPUs (Intel Xeon).", "The learned potential PET-OMat, screening and relaxations of candidate slabs, 3 runs (at most 112 atoms): from 1.8 min (1 face) to 7.2 min (12 faces) on 16 vCPUs (AMD EPYC), summing to 11 min.", "r²SCAN relaxation in a fixed cell, 8 runs (cell with vacuum): from 55 s (52 atoms, 24 k-points, 4 steps) to 4.8 min (78 atoms, 18 k-points, 5 steps) on 16 vCPUs, summing to 17 min.", "r²SCAN single point, 15 runs: from 15 s (13 atoms, 11×11×11 k-mesh) to 5.5 min (78 atoms, 45 k-points, cell with vacuum) on 16 vCPUs (AMD EPYC), summing to 25 min.", "Together these used 14 vCPU-hours.", "These runs were for 8 cuts of its faces together."]}}